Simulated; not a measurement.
{"formula": "In5Pb3", "space_group": "P4/mmm", "property": "relaxed structure and formation energy", "method": {"name": "r²SCAN", "program": "dft", "known_error": "On alloys and other crystals with few anions or none in our tests, it missed measured formation enthalpies by 0.05 eV per atom and volumes by 1.5% on average. Its competing phases and elements may have used any of our builds. Put on one zero, their energies agreed within 0.13 meV per atom in nine of ten, but about one magnetic run in fifty ended in another state."}, "notes": ["A learned potential took the relaxation's first steps, and DFT finished it. No distortion of lower symmetry was looked for, except any that an order of spins or orbitals brings, so the crystal may be unstable against one.", "The hull is built from a list of measured and predicted phases of these elements, in the same method. Most of those were relaxed by a learned potential and then loosely by DFT, which in a few left the potential's cell as it was.", "Without spin–orbit coupling, which lowers free atoms of Tl, Pb, Bi and Po, the cohesive energy is too high.", "The states at the Fermi level are averaged over about 0.1 eV.", "A label such as In1 counts that element's sites, in the structure's order.", "Our list of phases has no other structure of this formula, so none was compared."], "values": {"formation_energy_eV_per_atom": 0.007, "energy_above_hull_meV_per_atom": 20, "cohesive_energy_eV_per_atom": 2.55, "band_gap_eV": 0.0, "states_at_fermi_level_per_eV_per_atom": 0.51, "unenhanced_sommerfeld_coefficient_mJ_per_K2_per_mol_of_atoms": 1.19, "density_g_per_cm3": 8.81, "volume_Å3_per_atom": 28.16, "magnetic_order": "none", "formation_energy_with_spin_orbit_eV_per_atom": 0.008, "band_gap_with_spin_orbit_eV": 0.0, "states_at_fermi_level_with_spin_orbit_per_eV_per_atom": 0.53, "dimensions_of_bonding": 3, "is_polar": false, "nearest_neighbours_Å": {"In–In": 3.28, "In–Pb": 3.43, "Pb–Pb": 3.48}, "neighbours": {"In1": "12 In (8 at 3.28 and 4 at 3.48 Å) [cuboctahedron]", "In2": "8 In (4 at 3.28 and 4 at 3.48 Å) and 4 Pb at 3.43 Å [cuboctahedron]", "In3": "12 In (8 at 3.28 and 4 at 3.48 Å) [cuboctahedron]", "Pb1": "12 Pb (4 at 3.48 and 8 at 3.55 Å) [cuboctahedron]", "Pb2": "4 In at 3.43 Å and 8 Pb (4 at 3.48 and 4 at 3.55 Å) [cuboctahedron]"}, "lowest_mixture_of_other_formulas": [{"formula": "In", "space_group": "Cmce", "share_of_atoms": 0.625, "formation_energy_eV_per_atom": -0.019, "lies_below_the_elements_reference": true, "structure_is_by_analogy": true}, {"formula": "Pb", "share_of_atoms": 0.375}], "energy_above_that_mixture_meV_per_atom": 20}, "structure": {"cell": {"a": 3.482, "c": 18.577}, "sites": [["In", "1a", 0, 0, 0], ["In", "2g", 0, 0, 0.2341], ["In", "2h", 0.5, 0.5, 0.117], ["Pb", "1b", 0, 0, 0.5], ["Pb", "2h", 0.5, 0.5, 0.3624]], "relaxed_in": "r²SCAN", "before_relaxation": {"source": "a calculated one from the Alexandria database", "space_group": "P4/mmm", "cell": {"a": 3.501, "c": 18.792}, "sites": [["In", "1a", 0, 0, 0], ["In", "2g", 0, 0, 0.237], ["In", "2h", 0.5, 0.5, 0.1175], ["Pb", "1b", 0, 0, 0.5], ["Pb", "2h", 0.5, 0.5, 0.3644]]}}, "notes_on_the_results": {"notes": ["The values with spin–orbit coupling rest on a further run, with no atom moved. All the others leave it out. The coupling's change in the states at the Fermi level is only rough, above all near a band's edge, since its tetrahedra aren't corrected for the bands' curvature.", "The formation energy is relative to tetragonal In and fcc Pb.", "The relaxed crystal is itself among the listed phases, one from Alexandria.", "No lower state came from starting with parallel or opposed spins."]}, "run_times": {"relaxation_and_ground_state": ["The learned potential PET-MAD, first guess at the structure, which DFT may not use (8 atoms): 15 s on 4 vCPUs (AMD EPYC).", "r²SCAN single point, 8 runs: from 7 s (8 atoms, 162 k-points, light settings) to 30 s (16 atoms, 72 k-points, spin-polarised, light settings) on 4 vCPUs (Intel Xeon), summing to 99 s.", "r²SCAN single point, 3 runs (16 atoms, spin-polarised, light settings): from 7 s (98 k-points) to 16 s (72 k-points) on 16 vCPUs (Intel Xeon), summing to 32 s.", "r²SCAN relaxation (8 atoms, 162 k-points, 6 steps): 18 s on 4 vCPUs (Intel Xeon).", "r²SCAN relaxation (8 atoms, 392 k-points, 10 steps): 20 s on 16 vCPUs (Intel Xeon).", "r²SCAN single point with band energies (8 atoms, 256 k-points, bands at 120 k-points): 6 s on 16 vCPUs (Intel Xeon).", "r²SCAN single point with density of states (8 atoms, 98 k-points, 784-point k-mesh for the density of states): 19 s on 4 vCPUs (Intel Xeon).", "r²SCAN+SOC single point with density of states (8 atoms, 98 k-points, 784-point k-mesh for the density of states): 20 s on 16 vCPUs (Intel Xeon).", "Together these used 31 vCPU-minutes."]}}